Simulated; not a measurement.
{"series": "Monolayers with Au on the site of an anion", "what_changes": "the host", "about": "These values are gathered from the members' own records, and the series may have further members that aren't given here. A pair of members is compared in the methods that have both. The methods disagree on it if two put it in opposite orders, each by more than any stated margin, and it's otherwise too close to tell if one is within that margin. Signs are counted likewise. A percentage is null where the mean size is within the margin. Agreement between methods doesn't show that they're right.", "quantities": [{"quantity": "the neutral defect's formation energy, with every element from its own phase, in eV", "methods_and_checks": ["Plane-wave DFT, of single defects or pairs in free-standing monolayers, in cells of 72 to 252 sites at Γ, with no spin–orbit coupling. Each charge's lowest shape and spin was searched for, and charged cells are corrected to a lone defect. HSE06, r²SCAN+rVV10 and rev-vdW-DF2 are relaxed on their own lattices. The screened hybrid, whose exact exchange follows the sheet's screening, is a single point on HSE06's structure. X_Y is X on a site of Y, v a vacancy, ad an adatom and i an interstitial. The levels missed their lab check, by about 15% of the gap against 12 that were measured on substrates, and ordered those no better than chance. HSE06's type of doping was right in 24 of 26 cases. No formation energy was checked against a measurement."], "members": [{"member": "Au_S in MoS₂", "HSE06": 3.36, "r²SCAN+rVV10": 3.55, "rev-vdW-DF2": 3.34}, {"member": "Au_S in WS₂", "HSE06": 3.8, "r²SCAN+rVV10": 3.95, "rev-vdW-DF2": 3.69}, {"member": "Au_Se in WSe₂", "HSE06": 3.44, "r²SCAN+rVV10": 3.52, "rev-vdW-DF2": 3.21}, {"member": "Au_Se in MoSe₂", "HSE06": 3.1, "r²SCAN+rVV10": 3.23, "rev-vdW-DF2": 2.96}, {"member": "Au_Te in MoTe₂", "HSE06": 2.41, "r²SCAN+rVV10": 2.49, "rev-vdW-DF2": 2.25}, {"member": "Au_N in h-BN", "HSE06": 7.92, "r²SCAN+rVV10": 8.14, "rev-vdW-DF2": 7.54}, {"member": "Au_Se in InSe", "HSE06": 2.89, "r²SCAN+rVV10": 3.02, "rev-vdW-DF2": 2.51}, {"member": "Au_S in HfS₂", "note": "A carrier spreads over the cell, so this value depends on the cell's size. In r²SCAN+rVV10 it moves by +0.16 eV from Γ to the zone's boundary.", "HSE06": 3.08, "r²SCAN+rVV10": 3.07, "rev-vdW-DF2": 2.52}, {"member": "Au_S in ZrS₂", "note": "A carrier spreads over the cell, so this value depends on the cell's size. In r²SCAN+rVV10 it moves by +0.14 eV from Γ to the zone's boundary.", "HSE06": 2.83, "r²SCAN+rVV10": 2.86, "rev-vdW-DF2": 2.33}, {"member": "Au_Se in HfSe₂", "note": "A carrier spreads over the cell, so this value depends on the cell's size. In r²SCAN+rVV10 it moves by +0.23 eV from Γ to the zone's boundary.", "HSE06": 2.59, "r²SCAN+rVV10": 2.54, "rev-vdW-DF2": 1.91}, {"member": "Au_Se in ZrSe₂", "note": "A carrier spreads over the cell, so this value depends on the cell's size. In r²SCAN+rVV10 it moves by +0.22 eV from Γ to the zone's boundary.", "HSE06": 2.36, "r²SCAN+rVV10": 2.36, "rev-vdW-DF2": 1.75}, {"member": "Au_Se in PtSe₂", "note": "The defect overlaps its images, so this value depends on the cell's size. In r²SCAN+rVV10 it moves by +0.20 eV from Γ to the zone's boundary.", "HSE06": 2.17, "r²SCAN+rVV10": 2.24, "rev-vdW-DF2": 1.96}, {"member": "Au_S in SnS₂", "note": "The defect overlaps its images, so this value depends on the cell's size. In r²SCAN+rVV10 it moves by +0.14 eV from Γ to the zone's boundary. In rev-vdW-DF2 a carrier spreads over the cell, unlike in HSE06.", "HSE06": 2.41, "r²SCAN+rVV10": 2.51, "rev-vdW-DF2": 1.9}, {"member": "Au_Se in SnSe₂", "note": "A carrier spreads over the cell, so this value depends on the cell's size. In r²SCAN+rVV10 it moves by +0.26 eV from Γ to the zone's boundary.", "HSE06": 1.82, "r²SCAN+rVV10": 1.81, "rev-vdW-DF2": 1.2}, {"member": "Au_Se in GaSe", "HSE06": 3.04, "r²SCAN+rVV10": 3.09, "rev-vdW-DF2": 2.62}, {"member": "Au_Te in GaTe", "HSE06": 2.28, "r²SCAN+rVV10": 2.27, "rev-vdW-DF2": 1.86}, {"member": "Au_O in SnO", "note": "At the charge 0, r²SCAN+rVV10 has another shape or spin than HSE06, and rev-vdW-DF2 starts from that.", "HSE06": 4.8, "r²SCAN+rVV10": 5.25, "rev-vdW-DF2": 4.82}, {"member": "Au_S in SnS", "HSE06": 1.98, "r²SCAN+rVV10": 2.08, "rev-vdW-DF2": 1.82}, {"member": "Au_Se in SnSe", "HSE06": 1.81, "r²SCAN+rVV10": 1.83, "rev-vdW-DF2": 1.52}, {"member": "Au_S in GeS", "HSE06": 2.09, "r²SCAN+rVV10": 2.14, "rev-vdW-DF2": 1.86}, {"member": "Au_Se in GeSe", "HSE06": 1.87, "r²SCAN+rVV10": 1.87, "rev-vdW-DF2": 1.6}, {"member": "Au_S in MoSSe", "HSE06": 3.32, "r²SCAN+rVV10": 3.51, "rev-vdW-DF2": 3.3}, {"member": "Au_Se in MoSSe", "HSE06": 3.07, "r²SCAN+rVV10": 3.2, "rev-vdW-DF2": 2.93}, {"member": "Au_S in WSSe", "HSE06": 3.76, "r²SCAN+rVV10": 3.91, "rev-vdW-DF2": 3.64}, {"member": "Au_Se in WSSe", "HSE06": 3.4, "r²SCAN+rVV10": 3.49, "rev-vdW-DF2": 3.18}, {"member": "Au_Te in WTe₂", "HSE06": 2.63, "r²SCAN+rVV10": 2.64, "rev-vdW-DF2": 2.35}, {"member": "Au_S in PdS₂", "HSE06": 2.87, "r²SCAN+rVV10": 2.84, "rev-vdW-DF2": 2.6}], "agreement": {"margin": 0.1, "all methods": {"on_each_member's_sign": {"agree": 27, "disagree": 0}, "on_each_pair's_order": {"agree": 302, "disagree": 3, "too_close_to_tell": 46}}, "r²SCAN+rVV10 against HSE06": {"on_each_member's_sign": {"agree": 27, "disagree": 0}, "on_each_pair's_order": {"agree": 320, "disagree": 0, "too_close_to_tell": 31}, "mean_difference": 0.0856, "mean_absolute_difference_as_percent_of_the_mean_size": 3.1, "mean_absolute_difference_in_changes_between_members_as_percent_of_their_mean_size": 9.6}, "rev-vdW-DF2 against HSE06": {"on_each_member's_sign": {"agree": 27, "disagree": 0}, "on_each_pair's_order": {"agree": 303, "disagree": 3, "too_close_to_tell": 45}, "mean_difference": -0.294, "mean_absolute_difference_as_percent_of_the_mean_size": 9.8, "mean_absolute_difference_in_changes_between_members_as_percent_of_their_mean_size": 19.9}}}, {"quantity": "the (+1/0) level, in eV above the middle of each method's own gap", "methods_and_checks": ["Plane-wave DFT, of single defects or pairs in free-standing monolayers, in cells of 72 to 252 sites at Γ, with no spin–orbit coupling. Each charge's lowest shape and spin was searched for, and charged cells are corrected to a lone defect. HSE06, r²SCAN+rVV10 and rev-vdW-DF2 are relaxed on their own lattices. The screened hybrid, whose exact exchange follows the sheet's screening, is a single point on HSE06's structure. X_Y is X on a site of Y, v a vacancy, ad an adatom and i an interstitial. The levels missed their lab check, by about 15% of the gap against 12 that were measured on substrates, and ordered those no better than chance. HSE06's type of doping was right in 24 of 26 cases. No formation energy was checked against a measurement."], "members": [{"member": "Au_S in MoS₂", "note": "HSE06's gap is 2.22 eV.", "HSE06": -0.18, "screened hybrid": -0.15, "r²SCAN+rVV10": -0.18, "rev-vdW-DF2": -0.16}, {"member": "Au_S in WS₂", "note": "HSE06's gap is 2.36 eV.", "HSE06": -0.17, "screened hybrid": -0.16, "r²SCAN+rVV10": -0.16, "rev-vdW-DF2": -0.19}, {"member": "Au_Se in WSe₂", "note": "HSE06's gap is 2.08 eV.", "HSE06": -0.27, "screened hybrid": -0.25, "r²SCAN+rVV10": -0.24, "rev-vdW-DF2": -0.25}, {"member": "Au_Se in MoSe₂", "note": "HSE06's gap is 1.98 eV.", "HSE06": -0.29, "screened hybrid": -0.25, "r²SCAN+rVV10": -0.25, "rev-vdW-DF2": -0.23}, {"member": "Au_Te in MoTe₂", "note": "HSE06's gap is 1.57 eV.", "HSE06": -0.34, "screened hybrid": -0.28, "r²SCAN+rVV10": -0.29, "rev-vdW-DF2": -0.22}, {"member": "Au_N in h-BN", "note": "HSE06's gap is 5.67 eV.", "HSE06": -1.37, "screened hybrid": -1.01, "r²SCAN+rVV10": -1.49, "rev-vdW-DF2": -1.49}, {"member": "Au_Se in InSe", "note": "HSE06's gap is 2.27 eV. At the charge +1 the same atoms were 0.2 eV lower as another defect, in r²SCAN+rVV10's rough search, which isn't counted.", "HSE06": 0.26, "screened hybrid": 0.22, "r²SCAN+rVV10": 0.2, "rev-vdW-DF2": 0.32}, {"member": "Au_S in HfS₂", "note": "HSE06's gap is 2.18 eV. A carrier spreads over the cell, so this is a shallow, band-like level whose depth is mostly set by the cell's size, above all in the screened hybrid. In r²SCAN+rVV10 it moves by +0.06 eV from Γ to the zone's boundary.", "HSE06": 0.84, "screened hybrid": 0.87, "r²SCAN+rVV10": 0.6, "rev-vdW-DF2": 0.41}, {"member": "Au_S in ZrS₂", "note": "HSE06's gap is 2.05 eV. A carrier spreads over the cell, so this is a shallow, band-like level whose depth is mostly set by the cell's size, above all in the screened hybrid. In r²SCAN+rVV10 it moves by +0.06 eV from Γ to the zone's boundary.", "HSE06": 0.81, "r²SCAN+rVV10": 0.59, "rev-vdW-DF2": 0.39}, {"member": "Au_Se in HfSe₂", "note": "HSE06's gap is 1.36 eV. A carrier spreads over the cell, so this is a shallow, band-like level whose depth is mostly set by the cell's size, above all in the screened hybrid. In r²SCAN+rVV10 it moves by +0.06 eV from Γ to the zone's boundary.", "HSE06": 0.47, "screened hybrid": 0.48, "r²SCAN+rVV10": 0.3, "rev-vdW-DF2": 0.12}, {"member": "Au_Se in ZrSe₂", "note": "HSE06's gap is 1.21 eV. A carrier spreads over the cell, so this is a shallow, band-like level whose depth is mostly set by the cell's size, above all in the screened hybrid. In r²SCAN+rVV10 it moves by +0.05 eV from Γ to the zone's boundary.", "HSE06": 0.42, "screened hybrid": 0.41, "r²SCAN+rVV10": 0.28, "rev-vdW-DF2": 0.09}, {"member": "Au_Se in PtSe₂", "note": "HSE06's gap is 1.98 eV.", "HSE06": 0.02, "screened hybrid": 0.07, "r²SCAN+rVV10": 0.06, "rev-vdW-DF2": 0.07}, {"member": "Au_S in SnS₂", "note": "HSE06's gap is 2.52 eV. In rev-vdW-DF2 a carrier spreads over the cell, unlike in HSE06.", "HSE06": 0.73, "screened hybrid": 0.73, "r²SCAN+rVV10": 0.61, "rev-vdW-DF2": 0.4}, {"member": "Au_Se in SnSe₂", "note": "HSE06's gap is 1.52 eV. A carrier spreads over the cell, so this is a shallow, band-like level whose depth is mostly set by the cell's size, above all in the screened hybrid. In r²SCAN+rVV10 it moves by +0.16 eV from Γ to the zone's boundary.", "HSE06": 0.44, "screened hybrid": 0.47, "r²SCAN+rVV10": 0.26, "rev-vdW-DF2": 0.08}, {"member": "Au_Se in GaSe", "note": "HSE06's gap is 2.85 eV.", "HSE06": 0.03, "screened hybrid": -0.05, "r²SCAN+rVV10": -0.07, "rev-vdW-DF2": 0.16}, {"member": "Au_Te in GaTe", "note": "HSE06's gap is 2.17 eV.", "HSE06": -0.12, "screened hybrid": -0.19, "r²SCAN+rVV10": -0.14, "rev-vdW-DF2": -0.02}, {"member": "Au_O in SnO", "note": "HSE06's gap is 3.99 eV. At the charge +1, r²SCAN+rVV10 has another shape or spin than HSE06, and rev-vdW-DF2 starts from that. At the charge 0, r²SCAN+rVV10 has another shape or spin than HSE06, and rev-vdW-DF2 starts from that.", "HSE06": -0.18, "screened hybrid": -0.28, "r²SCAN+rVV10": -0.35, "rev-vdW-DF2": -0.19}, {"member": "Au_S in SnS", "note": "HSE06's gap is 2.23 eV.", "HSE06": 0.23, "screened hybrid": 0.15, "r²SCAN+rVV10": 0.13, "rev-vdW-DF2": 0.26}, {"member": "Au_Se in SnSe", "note": "HSE06's gap is 1.60 eV.", "HSE06": 0.1, "screened hybrid": 0.02, "r²SCAN+rVV10": 0.04, "rev-vdW-DF2": 0.13}, {"member": "Au_S in GeS", "note": "HSE06's gap is 2.46 eV.", "HSE06": -0.15, "screened hybrid": -0.23, "r²SCAN+rVV10": -0.21, "rev-vdW-DF2": -0.07}, {"member": "Au_Se in GeSe", "note": "HSE06's gap is 1.91 eV.", "HSE06": -0.22, "screened hybrid": -0.3, "r²SCAN+rVV10": -0.26, "rev-vdW-DF2": -0.23}, {"member": "Au_S in MoSSe", "note": "HSE06's gap is 2.10 eV.", "HSE06": -0.14, "screened hybrid": -0.1, "r²SCAN+rVV10": -0.12, "rev-vdW-DF2": -0.1}, {"member": "Au_Se in MoSSe", "note": "HSE06's gap is 2.10 eV.", "HSE06": -0.29, "screened hybrid": -0.26, "r²SCAN+rVV10": -0.27, "rev-vdW-DF2": -0.25}, {"member": "Au_S in WSSe", "note": "HSE06's gap is 2.24 eV.", "HSE06": -0.12, "screened hybrid": -0.11, "r²SCAN+rVV10": -0.11, "rev-vdW-DF2": -0.13}, {"member": "Au_Se in WSSe", "note": "HSE06's gap is 2.24 eV.", "HSE06": -0.28, "screened hybrid": -0.26, "r²SCAN+rVV10": -0.26, "rev-vdW-DF2": -0.27}, {"member": "Au_Te in WTe₂", "note": "HSE06's gap is 1.53 eV.", "HSE06": -0.28, "screened hybrid": -0.26, "r²SCAN+rVV10": -0.26, "rev-vdW-DF2": -0.23}, {"member": "Au_S in PdS₂", "note": "HSE06's gap is 2.19 eV.", "HSE06": -0.73, "screened hybrid": -0.76, "r²SCAN+rVV10": -0.77, "rev-vdW-DF2": -0.72}]}, {"quantity": "the (0/-1) level, in eV above the middle of each method's own gap", "methods_and_checks": ["Plane-wave DFT, of single defects or pairs in free-standing monolayers, in cells of 72 to 252 sites at Γ, with no spin–orbit coupling. Each charge's lowest shape and spin was searched for, and charged cells are corrected to a lone defect. HSE06, r²SCAN+rVV10 and rev-vdW-DF2 are relaxed on their own lattices. The screened hybrid, whose exact exchange follows the sheet's screening, is a single point on HSE06's structure. X_Y is X on a site of Y, v a vacancy, ad an adatom and i an interstitial. The levels missed their lab check, by about 15% of the gap against 12 that were measured on substrates, and ordered those no better than chance. HSE06's type of doping was right in 24 of 26 cases. No formation energy was checked against a measurement."], "members": [{"member": "Au_S in MoS₂", "note": "HSE06's gap is 2.22 eV.", "HSE06": 0.74, "screened hybrid": 0.79, "r²SCAN+rVV10": 0.76, "rev-vdW-DF2": 0.79}, {"member": "Au_S in WS₂", "note": "HSE06's gap is 2.36 eV.", "HSE06": 0.88, "screened hybrid": 0.9, "r²SCAN+rVV10": 0.88, "rev-vdW-DF2": 0.87}, {"member": "Au_Se in WSe₂", "note": "HSE06's gap is 2.08 eV.", "HSE06": 0.67, "screened hybrid": 0.7, "r²SCAN+rVV10": 0.69, "rev-vdW-DF2": 0.7}, {"member": "Au_Se in MoSe₂", "note": "HSE06's gap is 1.98 eV.", "HSE06": 0.51, "screened hybrid": 0.58, "r²SCAN+rVV10": 0.58, "rev-vdW-DF2": 0.62}, {"member": "Au_Te in MoTe₂", "note": "HSE06's gap is 1.57 eV.", "HSE06": 0.26, "screened hybrid": 0.34, "r²SCAN+rVV10": 0.33, "rev-vdW-DF2": 0.43}, {"member": "Au_N in h-BN", "note": "HSE06's gap is 5.67 eV. In rev-vdW-DF2 electrons reach far into the cell's vacuum, so that state may not be bound.", "HSE06": 2.37, "screened hybrid": 2.56, "r²SCAN+rVV10": 2.0, "rev-vdW-DF2": 2.14}, {"member": "Au_Se in InSe", "note": "HSE06's gap is 2.27 eV.", "HSE06": 0.98, "screened hybrid": 0.99, "r²SCAN+rVV10": 0.93, "rev-vdW-DF2": 0.97}, {"member": "Au_S in HfS₂", "note": "No such level was found in or near the gap."}, {"member": "Au_S in ZrS₂", "note": "No such level was found in or near the gap."}, {"member": "Au_Se in HfSe₂", "note": "No such level was found in or near the gap."}, {"member": "Au_Se in ZrSe₂", "note": "No such level was found in or near the gap."}, {"member": "Au_Se in PtSe₂", "note": "HSE06's gap is 1.98 eV.", "HSE06": 0.73, "screened hybrid": 0.79, "r²SCAN+rVV10": 0.79}, {"member": "Au_S in SnS₂", "note": "HSE06's gap is 2.52 eV. The defect overlaps its images, so this value depends on the cell's size. In r²SCAN+rVV10 it moves by +0.18 eV from Γ to the zone's boundary. At the charge -1, r²SCAN+rVV10 has another shape or spin than HSE06, and rev-vdW-DF2 starts from that.", "HSE06": 1.29, "screened hybrid": 1.34, "r²SCAN+rVV10": 1.19}, {"member": "Au_Se in SnSe₂", "note": "No such level was found in or near the gap."}, {"member": "Au_Se in GaSe", "note": "HSE06's gap is 2.85 eV.", "HSE06": 0.86, "screened hybrid": 0.86, "r²SCAN+rVV10": 0.81, "rev-vdW-DF2": 0.91}, {"member": "Au_Te in GaTe", "note": "HSE06's gap is 2.17 eV.", "HSE06": 0.59, "screened hybrid": 0.6, "r²SCAN+rVV10": 0.61, "rev-vdW-DF2": 0.61}, {"member": "Au_O in SnO", "note": "HSE06's gap is 3.99 eV. At the charge 0, r²SCAN+rVV10 has another shape or spin than HSE06, and rev-vdW-DF2 starts from that.", "HSE06": 0.66, "screened hybrid": 0.69, "r²SCAN+rVV10": 0.66, "rev-vdW-DF2": 0.61}, {"member": "Au_S in SnS", "note": "HSE06's gap is 2.23 eV.", "HSE06": 0.58, "screened hybrid": 0.57, "r²SCAN+rVV10": 0.51, "rev-vdW-DF2": 0.48}, {"member": "Au_Se in SnSe", "note": "HSE06's gap is 1.60 eV.", "HSE06": 0.32, "screened hybrid": 0.32, "r²SCAN+rVV10": 0.32, "rev-vdW-DF2": 0.28}, {"member": "Au_S in GeS", "note": "HSE06's gap is 2.46 eV.", "HSE06": 0.55, "screened hybrid": 0.55, "r²SCAN+rVV10": 0.55, "rev-vdW-DF2": 0.53}, {"member": "Au_Se in GeSe", "note": "HSE06's gap is 1.91 eV.", "HSE06": 0.33, "screened hybrid": 0.32, "r²SCAN+rVV10": 0.36, "rev-vdW-DF2": 0.25}, {"member": "Au_S in MoSSe", "note": "HSE06's gap is 2.10 eV.", "HSE06": 0.7, "screened hybrid": 0.75, "r²SCAN+rVV10": 0.73, "rev-vdW-DF2": 0.77}, {"member": "Au_Se in MoSSe", "note": "HSE06's gap is 2.10 eV.", "HSE06": 0.57, "screened hybrid": 0.63, "r²SCAN+rVV10": 0.61, "rev-vdW-DF2": 0.66}, {"member": "Au_S in WSSe", "note": "HSE06's gap is 2.24 eV.", "HSE06": 0.84, "screened hybrid": 0.86, "r²SCAN+rVV10": 0.85, "rev-vdW-DF2": 0.84}, {"member": "Au_Se in WSSe", "note": "HSE06's gap is 2.24 eV.", "HSE06": 0.72, "screened hybrid": 0.75, "r²SCAN+rVV10": 0.74, "rev-vdW-DF2": 0.74}, {"member": "Au_Te in WTe₂", "note": "HSE06's gap is 1.53 eV.", "HSE06": 0.41, "screened hybrid": 0.44, "r²SCAN+rVV10": 0.44, "rev-vdW-DF2": 0.5}, {"member": "Au_S in PdS₂", "note": "HSE06's gap is 2.19 eV.", "HSE06": 0.57, "screened hybrid": 0.57, "r²SCAN+rVV10": 0.5, "rev-vdW-DF2": 0.44}]}]}